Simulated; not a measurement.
{"series": "Ions by the loss of F from SiFₙ(NMe2), in the gas", "what_changes": "the number of F ligands, n", "about": "These values are gathered from the members' own records, and the series may have further members that aren't given here. A pair of members is compared in the methods that have both. The methods disagree on it if two put it in opposite orders, each by more than any stated margin, and it's otherwise too close to tell if one is within that margin. Signs are counted likewise. A percentage is null where the mean size is within the margin. Agreement between methods doesn't show that they're right.", "quantities": [{"quantity": "the threshold at 0 K of dissociative attachment, with the electron on what is lost, in eV", "methods_and_checks": ["A threshold is the least energy that an electron has to bring for the parts at rest, with no barrier or resonance calculated, and a negative one means that the step gives out energy. Single points in PySCF, in a triple-zeta basis with diffuse functions (quadruple zeta for CCSD(T)), on ωB97X-D3(BJ) structures, with a shared spin–orbit shift and, unless the value is vertical, zero-point energy. A member may never have been made. Each ion has the lowest form that any start reached. Other isomers weren't searched for, and may lie lower. Thresholds of attachment aren't checked against measurements."], "members": [{"member": "e⁻ + SiF(NMe2) → Si(NMe2) + F⁻", "ωB97M-V": 3.07, "PBE0-D3(BJ)": 2.89, "r²SCAN-D4": 2.93, "B2GP-PLYP-D3(BJ)": 2.92, "CCSD(T)": 2.98}, {"member": "e⁻ + SiF2(NMe2) → SiF(NMe2) + F⁻", "ωB97M-V": 0.98, "PBE0-D3(BJ)": 1.26, "r²SCAN-D4": 1.43, "B2GP-PLYP-D3(BJ)": 1.12, "CCSD(T)": 1.11}, {"member": "e⁻ + SiF3(NMe2) → SiF2(NMe2) + F⁻", "ωB97M-V": 3.66, "PBE0-D3(BJ)": 3.48, "r²SCAN-D4": 3.5, "B2GP-PLYP-D3(BJ)": 3.55, "CCSD(T)": 3.7}], "agreement": {"margin": 0.05, "all methods": {"on_each_member's_sign": {"agree": 3, "disagree": 0}, "on_each_pair's_order": {"agree": 3, "disagree": 0}}, "PBE0-D3(BJ) against ωB97M-V": {"on_each_member's_sign": {"agree": 3, "disagree": 0}, "on_each_pair's_order": {"agree": 3, "disagree": 0}, "mean_difference": -0.0267, "mean_absolute_difference_as_percent_of_the_mean_size": 8.3, "mean_absolute_difference_in_changes_between_members_as_percent_of_their_mean_size": 17.2}, "r²SCAN-D4 against ωB97M-V": {"on_each_member's_sign": {"agree": 3, "disagree": 0}, "on_each_pair's_order": {"agree": 3, "disagree": 0}, "mean_difference": 0.05, "mean_absolute_difference_as_percent_of_the_mean_size": 9.7, "mean_absolute_difference_in_changes_between_members_as_percent_of_their_mean_size": 22.8}, "B2GP-PLYP-D3(BJ) against ωB97M-V": {"on_each_member's_sign": {"agree": 3, "disagree": 0}, "on_each_pair's_order": {"agree": 3, "disagree": 0}, "mean_difference": -0.04, "mean_absolute_difference_as_percent_of_the_mean_size": 5.2, "mean_absolute_difference_in_changes_between_members_as_percent_of_their_mean_size": 10.8}, "CCSD(T) against ωB97M-V": {"on_each_member's_sign": {"agree": 3, "disagree": 0}, "on_each_pair's_order": {"agree": 3, "disagree": 0}, "mean_difference": 0.0267, "mean_absolute_difference_as_percent_of_the_mean_size": 3.4, "mean_absolute_difference_in_changes_between_members_as_percent_of_their_mean_size": 8.2}}}, {"quantity": "the threshold at 0 K of dissociative ionisation, in eV", "methods_and_checks": ["A threshold is the least energy that an electron has to bring for the parts at rest, with no barrier or resonance calculated, and a negative one means that the step gives out energy. Single points in PySCF, in a triple-zeta basis with diffuse functions (quadruple zeta for CCSD(T)), on ωB97X-D3(BJ) structures, with a shared spin–orbit shift and, unless the value is vertical, zero-point energy. A member may never have been made. Each ion has the lowest form that any start reached. Other isomers weren't searched for, and may lie lower. The check that follows covers only the members that are marked as within it. On 16 measured thresholds of dissociative ionisation (of halomethanes, three hydrides and three carbonyls), ωB97M-V is off by a mean of 0.25 eV (2.1%), which passes the limit of 3% that was set beforehand, as do its trends."], "members": [{"member": "e⁻ + SiF(NMe2) → Si(NMe2)⁺ + F + 2 e⁻", "ωB97M-V": 12.64, "PBE0-D3(BJ)": 12.65, "r²SCAN-D4": 12.8, "B2GP-PLYP-D3(BJ)": 12.62, "CCSD(T)": 12.73}, {"member": "e⁻ + SiF2(NMe2) → SiF(NMe2)⁺ + F + 2 e⁻", "ωB97M-V": 13.27, "PBE0-D3(BJ)": 13.23, "r²SCAN-D4": 13.33, "B2GP-PLYP-D3(BJ)": 13.25, "CCSD(T)": 13.36}, {"member": "e⁻ + SiF3(NMe2) → SiF2(NMe2)⁺ + F + 2 e⁻", "ωB97M-V": 14.0, "PBE0-D3(BJ)": 13.9, "r²SCAN-D4": 14.01, "B2GP-PLYP-D3(BJ)": 13.96, "CCSD(T)": 14.09}], "agreement": {"margin": 0.05, "all methods": {"on_each_member's_sign": {"agree": 3, "disagree": 0}, "on_each_pair's_order": {"agree": 3, "disagree": 0}}, "PBE0-D3(BJ) against ωB97M-V": {"on_each_member's_sign": {"agree": 3, "disagree": 0}, "on_each_pair's_order": {"agree": 3, "disagree": 0}, "mean_difference": -0.0433, "mean_absolute_difference_as_percent_of_the_mean_size": 0.4, "mean_absolute_difference_in_changes_between_members_as_percent_of_their_mean_size": 8.1}, "r²SCAN-D4 against ωB97M-V": {"on_each_member's_sign": {"agree": 3, "disagree": 0}, "on_each_pair's_order": {"agree": 3, "disagree": 0}, "mean_difference": 0.0767, "mean_absolute_difference_as_percent_of_the_mean_size": 0.6, "mean_absolute_difference_in_changes_between_members_as_percent_of_their_mean_size": 11.0}, "B2GP-PLYP-D3(BJ) against ωB97M-V": {"on_each_member's_sign": {"agree": 3, "disagree": 0}, "on_each_pair's_order": {"agree": 3, "disagree": 0}, "mean_difference": -0.0267, "mean_absolute_difference_as_percent_of_the_mean_size": 0.2, "mean_absolute_difference_in_changes_between_members_as_percent_of_their_mean_size": 1.5}, "CCSD(T) against ωB97M-V": {"on_each_member's_sign": {"agree": 3, "disagree": 0}, "on_each_pair's_order": {"agree": 3, "disagree": 0}, "mean_difference": 0.09, "mean_absolute_difference_as_percent_of_the_mean_size": 0.7, "mean_absolute_difference_in_changes_between_members_as_percent_of_their_mean_size": 0.0}}}, {"quantity": "the threshold at 0 K of dissociative attachment, with the electron on what remains, in eV", "methods_and_checks": ["A threshold is the least energy that an electron has to bring for the parts at rest, with no barrier or resonance calculated, and a negative one means that the step gives out energy. Single points in PySCF, in a triple-zeta basis with diffuse functions (quadruple zeta for CCSD(T)), on ωB97X-D3(BJ) structures, with a shared spin–orbit shift and, unless the value is vertical, zero-point energy. A member may never have been made. Each ion has the lowest form that any start reached. Other isomers weren't searched for, and may lie lower. Thresholds of attachment aren't checked against measurements."], "members": [{"member": "e⁻ + SiF(NMe2) → Si(NMe2)⁻ + F", "note": "The singlet of Si(NMe2)⁻ lies too close to its triplet to be sure of its spin.", "ωB97M-V": 6.35, "PBE0-D3(BJ)": 5.88, "r²SCAN-D4": 5.92, "B2GP-PLYP-D3(BJ)": 6.21, "CCSD(T)": 6.18}, {"member": "e⁻ + SiF3(NMe2) → SiF2(NMe2)⁻ + F", "ωB97M-V": 5.11, "PBE0-D3(BJ)": 5.06, "r²SCAN-D4": 5.24, "B2GP-PLYP-D3(BJ)": 5.25, "CCSD(T)": 5.27}], "agreement": {"margin": 0.05, "all methods": {"on_each_member's_sign": {"agree": 2, "disagree": 0}, "on_each_pair's_order": {"agree": 1, "disagree": 0}}, "PBE0-D3(BJ) against ωB97M-V": {"on_each_member's_sign": {"agree": 2, "disagree": 0}, "on_each_pair's_order": {"agree": 1, "disagree": 0}, "mean_difference": -0.26, "mean_absolute_difference_as_percent_of_the_mean_size": 4.5, "mean_absolute_difference_in_changes_between_members_as_percent_of_their_mean_size": 33.9}, "r²SCAN-D4 against ωB97M-V": {"on_each_member's_sign": {"agree": 2, "disagree": 0}, "on_each_pair's_order": {"agree": 1, "disagree": 0}, "mean_difference": -0.15, "mean_absolute_difference_as_percent_of_the_mean_size": 4.9, "mean_absolute_difference_in_changes_between_members_as_percent_of_their_mean_size": 45.2}, "B2GP-PLYP-D3(BJ) against ωB97M-V": {"on_each_member's_sign": {"agree": 2, "disagree": 0}, "on_each_pair's_order": {"agree": 1, "disagree": 0}, "mean_difference": 0.0, "mean_absolute_difference_as_percent_of_the_mean_size": 2.4, "mean_absolute_difference_in_changes_between_members_as_percent_of_their_mean_size": 22.6}, "CCSD(T) against ωB97M-V": {"on_each_member's_sign": {"agree": 2, "disagree": 0}, "on_each_pair's_order": {"agree": 1, "disagree": 0}, "mean_difference": -0.005, "mean_absolute_difference_as_percent_of_the_mean_size": 2.9, "mean_absolute_difference_in_changes_between_members_as_percent_of_their_mean_size": 26.6}}}]}